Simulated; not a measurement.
{"formula": "Ba2InSbSe5", "space_group": "Cmc2_1", "property": "refractive index and optical absorption", "method": {"name": "r²SCAN+rVV10 by independent particles, moved to HSE06's gap, without excitons, local fields, phonons or spin–orbit coupling", "program": "dft", "known_error": "In our tests on 54 crystals with direct gaps over 1.2 eV, it missed the refractive index measured below the gap by 3% on average, while Abbe numbers were about a quarter too high, and absorption near the edge was often only half the measured."}, "notes": ["If p, d or f levels of Sb form a band edge, spin–orbit coupling mixes them, which can shrink the spread between polarisations.", "The onsets share the error of HSE06's gap. In our tests on 150 semiconductors to which it gave 1 to 4 eV, HSE06 missed the measured gap by 0.3 eV on average, and was up to about 1 eV too narrow in ionic ones.", "The remaining notes are on the crystal's structure and ground state.", "Without spin–orbit coupling, a narrow gap in r²SCAN+rVV10 of a compound of Sb, Te, Hg or Tl can be too wide as well as too narrow."], "caution": "Some of these results are doubtful; see the notes after them.", "values": {"refractive_index_at_long_wavelengths": 2.8, "electronic_permittivity": 7.81, "refractive_index_at_589_nm": 3.26, "refractive_index_at_589_nm_by_polarisation": {"along a": 3.42, "along b": 3.02, "along c": 3.32}, "birefringence_at_long_wavelengths": 0.244, "birefringence_at_589_nm": 0.393, "abbe_number": null, "onset_of_direct_absorption_at_1_per_μm_eV": 2.21, "onset_above_band_gap_eV": 0.73, "onset_of_direct_absorption_at_10_per_μm_eV": 2.63, "direct_absorption_at_589_nm_per_μm": 0.48, "efficiency_of_an_ideal_solar_cell_0.5_μm_thick_by_direct_absorption_percent": 12.3}, "structure": {"cell": {"a": 4.304, "b": 19.022, "c": 13.157}, "sites": [["Ba", "4a", 0, 0.1134, 0], ["Ba", "4a", 0, 0.1297, 0.3788], ["In", "4a", 0, 0.4393, 0.2418], ["Sb", "4a", 0, 0.218, 0.6658], ["Se", "4a", 0, 0.0439, 0.6306], ["Se", "4a", 0, 0.2836, 0.0252], ["Se", "4a", 0, 0.3104, 0.3213], ["Se", "4a", 0, 0.3545, 0.687], ["Se", "4a", 0, 0.4963, 0.9121]], "relaxed_in": "r²SCAN+rVV10", "starting_structure": "a measured one from the Crystallography Open Database"}, "measured": ["The measured optical gap is 1.92 eV, at an unstated temperature, taken here to be of the form with space group Cmc2_1 (from a paper on the web site osti.gov).", "A measured optical gap includes the effect of vibrations, which usually narrow it, by as much as 1 eV in the widest gaps. The exciton's binding lowers it too, and only some calculations include that. It can lie above a calculated one where the gap is indirect or forbidden, or where it is read from a Tauc plot, which depends on the kind of transition that is assumed."], "ground_state": {"method": "r²SCAN+rVV10", "program": "dft", "energy_above_hull_meV_per_atom": 0, "magnetic_order": "none"}, "notes_on_the_results": {"notes": ["Every transition is moved up by 0.41 eV, which makes the least direct gap 2.03 eV, as in HSE06. The band gap in HSE06 is 1.48 eV, and without phonons nothing is absorbed between the two.", "The transition across r²SCAN+rVV10's least direct gap, at Γ, is allowed: its Kane energy 2|p|²/m is 1.00 eV, as a mean over polarisations (0.00 along a, 3.0 along b and 0.00 along c).", "Some polarisation reaches 1 per μm at 2.07 eV, and at 2.29 eV all of them do, a spread of 0.22 eV. By axis, it is first reached at 2.29 eV along a, 2.07 eV along b and 2.21 eV along c.", "Up to 9 eV, the mean ε₂, smoothed, has peaks of 12 at 4.7 eV and 7.8 at 6.5 eV.", "Light of 589 nm lies above the direct gap, so the index there is the real part of a complex one, which we haven't tested and which can change fast with the wavelength. The mean index rises by 0.3819 from 656 to 486 nm, for an Abbe number of 5.9, which doesn't count, since the crystal absorbs at or near those wavelengths.", "Sunlight (AM1.5G) offers 29.8 mA/cm² above the band gap of 1.48 eV, of which a film 500 nm thick on a mirror, with no reflection at its front, absorbs 11.6 by direct transitions. With only the radiative loss of a perfect absorber with that gap, a film's efficiency would be 12.3%. With so indirect a gap a real film also absorbs with a phonon's help, as silicon does, and could be far more efficient.", "Spin–orbit coupling, which is left out, narrows the least direct gap by 0.06 eV, and may move the onsets by as much."]}, "run_times": {"this_property": ["HSE06 single point with band energies (18 atoms, 40 k-points, bands at 2 k-points): 65 s on 32 vCPUs (AMD EPYC).", "r²SCAN+rVV10 single point with independent-particle optics, 2 runs (18 atoms, 40 k-points): 1.8 min (1 k-point for the optics, 54 empty bands) and 33 min (115 empty bands) on 4 vCPUs (Intel Xeon).", "Together these used 2.9 vCPU-hours."]}}